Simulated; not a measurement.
{"formula": "C12H14MoO3Si", "space_group": "P-1", "property": "relaxed structure and formation energy", "method": {"name": "r²SCAN+rVV10", "program": "dft", "known_error": "On molecular and organic crystals with hydrogen in our tests, none with a Hubbard U, it put 14 formation energies 0.1 eV per atom below their measured enthalpies, and made volumes 5% too small, on average. Its competing phases and elements may have used any of our builds. Put on one zero, their energies agreed within 0.13 meV per atom in nine of ten, but about one magnetic run in fifty ended in another state."}, "notes": ["The hull is built from a list of measured and predicted phases of these elements, in the same method. Most of those were relaxed by a learned potential and then loosely by DFT, which in a few left the potential's cell as it was.", "In our tests the cohesive energies of 22 transition metals missed by 0.4 eV per atom on average, and a compound carries its elements' errors in proportion.", "The formation energy leaves out zero-point energy, which matters with so much hydrogen.", "The cohesive energy is relative to free atoms, and not to free molecules.", "An organic compound can lie far above the hull and still keep, since its bonds change only over high barriers.", "The groups are judged by their atoms' distances, and leave out bonds to metals.", "A label such as H1 counts that element's sites, in the structure's order.", "Our list of phases has no other structure of this formula, so none was compared.", "In a crystal of molecules, the gap in r²SCAN+rVV10 was typically 35 to 45% narrower than by G₀W₀ in our tests."], "values": {"formation_energy_eV_per_atom": -0.251, "energy_above_hull_meV_per_atom": 300, "cohesive_energy_eV_per_atom": 4.92, "band_gap_eV": 3.03, "gap_is_direct": false, "least_direct_gap_eV": 3.06, "density_g_per_cm3": 1.69, "volume_Å3_per_atom": 10.45, "magnetic_order": "none", "covalent_groups_of_non_metals_per_formula_unit": {"C9H14Si": 1, "CO": 3}, "dimensions_of_bonding": 0, "is_polar": false, "nearest_neighbours_Å": {"H–C": 1.08, "C–O": 1.16, "C–C": 1.4, "Si–C": 1.86, "Mo–C": 1.95}, "neighbours": {"Mo": "9 C (3 at 1.95 and 6 at 2.37 to 2.41 Å)", "H1, H2, H3, H4, H5, H6, H7, H8, H9, H10, H11, H12, H13 and H14": "1 C at 1.08 to 1.09 Å", "Si": "4 C (2 at 1.86, 1 at 1.87 and 1 at 1.89 Å) [SiC₄ tetrahedron]", "C1, C2, C6, C9 and C10": "1 H at 1.08 to 1.09 Å, 2 C at 1.40 to 1.43 Å (C–C–C 120 to 122°) and 1 Mo at 2.37 to 2.41 Å", "C3, C8 and C11": "1 O at 1.16 Å and 1 Mo at 1.95 Å (O–C–Mo 176 to 179°)", "C4, C5 and C12": "3 H at 1.09 Å and 1 Si at 1.86 to 1.87 Å", "C7": "2 C at 1.41 and 1.43 Å (117° apart), 1 Si at 1.89 Å and 1 Mo at 2.40 Å", "O1, O2 and O3": "1 C at 1.16 Å"}, "shortest_distances_of_other_pairs_Å": {"Mo–Si": 3.82}, "lowest_mixture_of_other_formulas": [{"formula": "CH4", "space_group": "I-43m", "share_of_atoms": 0.565, "formation_energy_eV_per_atom": -0.258, "structure_is_from": "the Materials Project"}, {"formula": "C", "share_of_atoms": 0.258}, {"formula": "SiO2", "space_group": "P3_221", "share_of_atoms": 0.097, "formation_energy_eV_per_atom": -3.055, "structure_is_from": "the Materials Project"}, {"formula": "MoO2", "space_group": "P2_1/c", "share_of_atoms": 0.048, "formation_energy_eV_per_atom": -2.156, "structure_is_from": "the Materials Project"}, {"formula": "MoC", "space_group": "P-6m2", "share_of_atoms": 0.032, "formation_energy_eV_per_atom": -0.188, "structure_is_from": "the Materials Project"}], "energy_above_that_mixture_meV_per_atom": 300}, "structure": {"cell": {"a": 6.272, "b": 6.747, "c": 16.049, "alpha": 83.94, "beta": 78.85, "gamma": 77.02}, "sites": [["Mo", "2i", 0.2511, 0.037, 0.3309], ["H", "2i", 0.048, 0.4289, 0.8585], ["H", "2i", 0.1018, 0.0914, 0.0326], ["H", "2i", 0.1236, 0.9488, 0.8878], ["H", "2i", 0.1463, 0.0884, 0.7257], ["H", "2i", 0.0851, 0.6042, 0.0348], ["H", "2i", 0.079, 0.1677, 0.1364], ["H", "2i", 0.1779, 0.1082, 0.5692], ["H", "2i", 0.1565, 0.7529, 0.4979], ["H", "2i", 0.2275, 0.439, 0.1083], ["H", "2i", 0.3841, 0.3839, 0.9087], ["H", "2i", 0.4009, 0.1192, 0.904], ["H", "2i", 0.4448, 0.361, 0.7494], ["H", "2i", 0.4696, 0.2118, 0.9921], ["H", "2i", 0.477, 0.374, 0.5936], ["Si", "2i", 0.2233, 0.7957, 0.1291], ["C", "2i", 0.0185, 0.1639, 0.6082], ["C", "2i", 0.0012, 0.8464, 0.3019], ["C", "2i", 0.0236, 0.2865, 0.3288], ["C", "2i", 0.0541, 0.0493, 0.1001], ["C", "2i", 0.1104, 0.5832, 0.1009], ["C", "2i", 0.1693, 0.7579, 0.4295], ["C", "2i", 0.2061, 0.776, 0.2487], ["C", "2i", 0.3896, 0.1565, 0.4064], ["C", "2i", 0.3777, 0.6865, 0.3776], ["C", "2i", 0.3947, 0.6949, 0.2889], ["C", "2i", 0.431, 0.1724, 0.2395], ["C", "2i", 0.48, 0.2319, 0.923], ["O", "2i", 0.1202, 0.5716, 0.6735], ["O", "2i", 0.4756, 0.2253, 0.4511], ["O", "2i", 0.4642, 0.7434, 0.8147]], "relaxed_in": "r²SCAN+rVV10", "before_relaxation": {"source": "a measured one from the Crystallography Open Database", "space_group": "P-1", "cell": {"a": 6.505, "b": 6.883, "c": 16.681, "alpha": 86.04, "beta": 79.89, "gamma": 75.46}, "sites": [["Mo", "2i", 0.2457, 0.0411, 0.3343], ["H", "2i", 0.031, 0.381, 0.865], ["H", "2i", 0.075, 0.061, 0.049], ["H", "2i", 0.077, 0.929, 0.868], ["H", "2i", 0.113, 0.087, 0.722], ["H", "2i", 0.119, 0.601, 0.052], ["H", "2i", 0.126, 0.155, 0.123], ["H", "2i", 0.141, 0.109, 0.579], ["H", "2i", 0.166, 0.771, 0.481], ["H", "2i", 0.196, 0.473, 0.126], ["H", "2i", 0.413, 0.37, 0.896], ["H", "2i", 0.429, 0.142, 0.896], ["H", "2i", 0.467, 0.342, 0.743], ["H", "2i", 0.482, 0.235, 0.97], ["H", "2i", 0.496, 0.357, 0.602], ["Si", "2i", 0.2268, 0.8027, 0.1362], ["C", "2i", 0.0047, 0.1525, 0.6126], ["C", "2i", 0.0129, 0.8583, 0.3013], ["C", "2i", 0.025, 0.2943, 0.3319], ["C", "2i", 0.0683, 0.0532, 0.1063], ["C", "2i", 0.1138, 0.5992, 0.1091], ["C", "2i", 0.1769, 0.7729, 0.4231], ["C", "2i", 0.2108, 0.7897, 0.2501], ["C", "2i", 0.3712, 0.1606, 0.4108], ["C", "2i", 0.3798, 0.6987, 0.3737], ["C", "2i", 0.3963, 0.7074, 0.2897], ["C", "2i", 0.4262, 0.1671, 0.2511], ["C", "2i", 0.4901, 0.2413, 0.9123], ["O", "2i", 0.1127, 0.5638, 0.6683], ["O", "2i", 0.4455, 0.2323, 0.4552], ["O", "2i", 0.4697, 0.759, 0.7983]]}}, "measured": ["Measured at 293 K: a = 6.505 Å, b = 6.883 Å, c = 16.681 Å, α = 86.04°, β = 79.89° and γ = 75.46° (Alyea et al., Acta Crystallographica C, 1994; COD 2009578). The relaxed volume is 8.9% smaller. In the measured cell, the relaxed fractional coordinates put every atom but H within 0.29 Å of its measured place, and every H within 0.54 Å. A measured place of H is often rough, above all where it was found with X-rays, which hardly see H and put it too near the atom that it is bonded to."], "notes_on_the_results": {"notes": ["DFT reaches this structure both by itself and after a learned potential has taken the relaxation's first steps. No distortion of lower symmetry was looked for, except any that an order of spins or orbitals brings, so the crystal may be unstable against one.", "Its volume ends 9% smaller than in the measured structure from which it began. The calculation leaves out thermal and zero-point expansion.", "The strongest bonds, judged by their lengths, form separate MoH₁₄SiC₁₂O₃ groups, and the shortest contact between those is H–H at 2.20 Å. Between atoms other than H it is C–O at 3.05 Å.", "The formation energy is relative to bcc Mo, H₂ molecules, diamond Si, graphite and O₂ molecules.", "No moments survive from a start with parallel spins.", "The band gap is indirect, from the zone-boundary point k = (0, 0.5, 0) to the zone-boundary point k = (0.5, 0, 0). The least direct gap lies at the zone-boundary point k = (0.5, 0, 0). Here k is in the reciprocal axes of the conventional cell."]}, "run_times": {"relaxation_and_ground_state": ["The learned potential PET-MAD, first guess at the structure, which DFT may not use (62 atoms): 28 s on 4 vCPUs (Intel Xeon).", "r²SCAN+rVV10 single point, 2 runs (62 atoms, 16 k-points, spin-polarised): 12 to 15 s each on 16 vCPUs (AMD EPYC).", "r²SCAN+rVV10 relaxation, 4 runs (62 atoms): from 11 s (16 k-points, 2 steps) to 42 s (60 k-points, 2 steps) on 16 vCPUs, summing to 91 s.", "r²SCAN+rVV10 single point with band energies, 2 runs (62 atoms, 16 k-points): 11 s (bands at 29 k-points) and 22 s (bands at 70 k-points) on 16 vCPUs (AMD EPYC).", "Together these used 42 vCPU-minutes."]}}